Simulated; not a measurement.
{"title": "On amorphous HfOF₂, one Hf atom takes 2 NMe₂ in exchange for the surface's halide", "sort": "ligand exchange", "process": "A model of a step in thermal atomic layer etching. Materials and reagents are varied systematically, so this pair needn't be a known or workable etch.", "surface": "amorphous HfOF₂. The reacting atom is one of the top Hf atoms, chosen for its bonds to F. As prepared it has 6 F as neighbours, of which 1 F is terminal. But the starting surface here is a rebuilt form that a search found, 0.24 eV below the prepared one in r²SCAN+rVV10, in which the Hf atom has moved 2.1 Å and has 6 F and 1 O as neighbours.", "notation": "Each energy is that of its equation's right side less the left, so it's negative where energy is released. What isn't in square brackets is a gas. NMe₂ is dimethylamide.", "series": [{"series": "On fluorides and fluorinated surfaces, a metal atom takes 2 NMe₂ in exchange for the surface's halide", "what_changes": "the surface", "here": "amorphous HfOF₂"}, {"series": "On amorphous HfOF₂, one Hf atom takes 2 of an anionic ligand in exchange for the surface's halide", "what_changes": "the ligand", "here": "NMe₂"}, {"series": "On amorphous HfOF₂, one Hf atom takes one NMe₂ after another", "what_changes": "their number", "here": 2}], "method": {"slab": "The slab is the lowest of 16 melts that were quenched within about 25 ps by the learned potential PET-MAD with D3(BJ). Both its sides were relaxed in r²SCAN+rVV10 before its lowest atoms were held. For this record DFT relaxed all but the 36 held atoms of the slab's 104 (Hf₂₆O₂₆F₅₂), in a periodic cell of 11.80 by 11.80 Å at 90° (1.39 nm²) that is 32.5 Å high.", "dft": "Plane-wave PAW DFT in our DFT code, with a cutoff of 570 eV (around which the plane waves fade out), the Γ point alone, Gaussian smearing of 0.02 eV and a dipole correction. Each gas is one molecule in a box, at the same cutoff. Structures were converged on r²SCAN+rVV10's own forces, to 0.03 eV/Å unless a doubt says otherwise, by our optimiser, in which a learned potential only chooses the next point. Each energy is then a single point with a search for lower electronic states, magnetic ones included. The values in HSE06-D3(BJ), rev-vdW-DF2, RPBE and ωB97M-V are such single points on r²SCAN+rVV10's structures, and not those methods' own minima or saddles. RPBE has no dispersion term, so can put a state that dispersion binds, as it does a large adsorbed molecule, far too high.", "search": "Each changed surface was searched with the potential PET-MAD-S 1.6, learned from r²SCAN without spin, with D3(BJ) added, in 144 to 624 relaxations from random starts, short hot dynamics, ligands placed anew and hops of anions. Only forms in which every ligand is whole and bonded to the reacting atom, and no other metal atom has moved by over 1.6 Å, were counted. Those counts include a deeper search, from new starts and with more moves of anions, for the surface with 2 NMe₂ on its Hf atom and 2 F fewer and the surface without its Hf atom and 4 F. The vacancy was also searched without the limit on moves, which gained 0.1 eV at most. More starts were then made from these states' forms and their relatives' (with other ligands, or more or fewer, on this slab or a like one), and most were first relaxed and ranked with a second learned potential. Such a start led DFT to the given form of [the starting surface], [the surface with 1 NMe₂ on its Hf atom and 1 F fewer] and [the surface with 2 NMe₂ on its Hf atom and 2 F fewer]. This record's counts and times leave out that ranking, and the starts that weren't kept. Molecules' shapes and spins were searched with the learned potential OrbMol-v2. DFT relaxed the lowest one or few of each, and its own lowest is given. A lower form may exist."}, "known_errors": ["This sort missed our check against the temperatures at which chlorosilanes and TiCl₄ begin to etch fluoride powders, which tests only an order. Over 17 cases, the energy of an atom's whole removal from one flat face in r²SCAN+rVV10 put 28 of 38 like pairs (74%) in the measured order, where the mark was 75% and chance gives 50%. Those cases rest on seven slabs, and no other ligand or sort of surface was tested.", "A search with twice the effort and another seed led DFT to a form of one of the changed surfaces over 0.1 eV lower in 11 of 46 repeated cases (by up to 1.33 eV). Those repeats were made without any deeper search. On halides, slabs with 1.5 to 2.1 times the atoms changed 12 cases' energies by 0.076 eV on average (2.1% of their mean size), and by at most 0.22. VASP, on the same structures and where it found the same total moments, changed 26 cases' energies by 0.035 eV on average (1.3% of their mean size), and by at most 0.18. A finer k-mesh changed 24 cases' energies by 0.007 eV on average (0.2% of their mean size), and by at most 0.08.", "With two or more ligands on the atom, one search alone can miss a far lower form. ", "Molecules and crystals passed our check of the changes between like cases, against measured or tabulated enthalpies, which include the vibrations that these energies lack. r²SCAN+rVV10's mean errors, with their shares of the enthalpies' mean size, were 0.17 eV (5%) for 19 sublimations of halides, 0.10 eV (9%) for 13 gaseous dimers and adducts, 0.31 eV (33%) for 9 gas reactions that each exchange two to four F for Cl (half of it from InF₃ alone) and 0.33 eV (35%) for 4 reactions that form gaseous acetylacetonates. In the first two groups its values mostly lie above the enthalpies. On r²SCAN+rVV10's structures the four shares were 4, 8, 50 and 52% in HSE06-D3(BJ); 11, 10, 39 and 46% in rev-vdW-DF2; 43, 42, 41 and 53% in RPBE; 4, 5, 35 and 24% in ωB97M-V.", "Energies are electronic ones, extrapolated to no smearing, with no zero-point, thermal or entropy terms and no spin–orbit coupling. They hold for this slab and coverage, and the slab's size wasn't varied for this case.", "These are differences between minima. No barrier was calculated, nor any decomposition of the ligands, and each gas is the one written molecule, though some would condense or form larger ones."], "doubts": ["An amorphous surface has many unlike sites, and this is one site of one small model."], "values": [{"quantity": "energy to take up the last ligand from its acid", "definition": "[the surface with 1 NMe₂ on its Hf atom and 1 F fewer] + HNMe₂ → [the surface with 2 NMe₂ on its Hf atom and 2 F fewer] + HF", "eV": {"r²SCAN+rVV10": 0.74, "HSE06-D3(BJ)": 0.68, "rev-vdW-DF2": 0.75, "RPBE": 1.56, "ωB97M-V": 0.68}, "agreement": "The 4 methods with dispersion agree on the sign, and span 0.07 eV, or 9% of r²SCAN+rVV10's value. RPBE, without dispersion, has the same sign as r²SCAN+rVV10."}, {"quantity": "energy for the atom to leave with its ligands", "definition": "[the surface with 2 NMe₂ on its Hf atom and 2 F fewer] → [the surface without its Hf atom and 4 F] + HfF₂(NMe₂)₂", "eV": {"r²SCAN+rVV10": 4.17, "HSE06-D3(BJ)": 3.73, "rev-vdW-DF2": 3.21, "RPBE": 0.2, "ωB97M-V": 4.36}, "agreement": "The 4 methods with dispersion agree on the sign, and span 1.15 eV, or 28% of r²SCAN+rVV10's value. RPBE, without dispersion, has the same sign as r²SCAN+rVV10."}, {"quantity": "energy for the atom to leave as its plain halide", "definition": "[the starting surface] → [the surface without its Hf atom and 4 F] + HfF₄", "eV": {"r²SCAN+rVV10": 3.19, "HSE06-D3(BJ)": 2.64, "rev-vdW-DF2": 2.25, "ωB97M-V": 3.29}}, {"quantity": "energy of the whole removal from this site", "definition": "[the starting surface] + 2 HNMe₂ → [the surface without its Hf atom and 4 F] + HfF₂(NMe₂)₂ + 2 HF", "eV": {"r²SCAN+rVV10": 5.45, "HSE06-D3(BJ)": 4.78, "rev-vdW-DF2": 4.41, "ωB97M-V": 5.53}}, {"quantity": "energy to take up the last ligand from another reagent", "definition": "[the surface with 1 NMe₂ on its Hf atom and 1 F fewer] + Ga(NMe₂)₃ → [the surface with 2 NMe₂ on its Hf atom and 2 F fewer] + GaF(NMe₂)₂", "eV": {"r²SCAN+rVV10": 0.0, "HSE06-D3(BJ)": -0.01, "rev-vdW-DF2": 0.06, "RPBE": 0.65, "ωB97M-V": -0.02}, "agreement": "The 4 methods with dispersion lie on both sides of zero, and span 0.08 eV."}, {"quantity": "energy of the whole removal from this site by that reagent", "definition": "[the starting surface] + 2 Ga(NMe₂)₃ → [the surface without its Hf atom and 4 F] + HfF₂(NMe₂)₂ + 2 GaF(NMe₂)₂", "eV": {"r²SCAN+rVV10": 3.98, "HSE06-D3(BJ)": 3.42, "rev-vdW-DF2": 3.03, "ωB97M-V": 4.14}}], "notes": ["With 1 NMe₂, 1 of the surface's own F has gone to a new site, and that state's energy includes this, on which the methods can differ much.", "With 2 NMe₂, 1 of the surface's own F has gone to a new site, and that state's energy includes this, on which the methods can differ much."], "states": {"about": "All of these are r²SCAN+rVV10's, unless a key names another method. An atom's number is its place in the cell, and a bonded neighbour is any atom within about 1.3 times the sum of the covalent radii. A slab's gap and edges are those of the whole thin slab at its k-points, surface states and underside included, so they aren't the material's own. Where a molecule has no bound empty level, its LUMO is a state of its box. The dipole is the whole cell's, and is positive where its positive end is on top. Numbers differ from state to state. Positions are those of the reacting atom, its ligands and their bonded neighbours, or of the atoms around a vacancy, with the vacuum along +z.", "each": [{"state": "the starting surface", "formula": "Hf₂₆O₂₆F₅₂", "other_starts_relaxed_by_dft_lie_higher_by_eV": [0.24], "bonded_neighbours_Å": {"Hf59": "F48 1.88, F13 2.02, F25 2.12, F28 2.12, F46 2.13, F42 2.18, O89 2.20"}, "bonds_that_tie_it_to_the_surface_Å": {"Hf59": [2.02, 2.12, 2.12, 2.13, 2.18, 2.2]}, "bader_charges_e": {"Hf59": 2.86}, "gap_eV": {"r²SCAN+rVV10": 4.99, "HSE06-D3(BJ)": 6.2}, "band_edges_from_the_vacuum_eV": {"r²SCAN+rVV10": {"highest_filled": -8.75, "lowest_empty": -3.75}, "HSE06-D3(BJ)": {"highest_filled": -9.54, "lowest_empty": -3.34}}, "dipole_e_Å": -0.16, "positions_Å": "F13 4.50 -0.51 15.27; F25 7.27 -3.07 15.65; F28 6.74 0.88 15.06; F42 4.94 -2.58 16.37; F46 8.11 -1.32 14.35; F48 6.92 -0.79 17.37; Hf59 6.40 -1.14 15.60; O89 5.67 -2.30 13.86"}, {"state": "the surface with 1 NMe₂ on its Hf atom and 1 F fewer", "formula": "Hf₂₆C₂H₆NO₂₆F₅₁", "other_starts_relaxed_by_dft_lie_higher_by_eV": [0.46, 0.46, 0.5, 0.53], "bonded_neighbours_Å": {"Hf58": "F47 1.89, F13 2.00, F28 2.09, F25 2.12, O88 2.11, N104 2.23"}, "bonds_that_tie_it_to_the_surface_Å": {"Hf58": [2.0, 2.09, 2.11, 2.12]}, "ligands'_bonds_to_metal_atoms_Å": ["NMe₂: N104–Hf52 2.24, N104–Hf58 2.23"], "rise_from_its_starting_place_Å": -0.09, "bader_charges_e": {"Hf58": 2.78, "N104": -1.29, "sum over the ligands": -0.52}, "gap_eV": {"r²SCAN+rVV10": 4.31, "HSE06-D3(BJ)": 5.51}, "dipole_e_Å": 0.18}, {"state": "the surface with 2 NMe₂ on its Hf atom and 2 F fewer", "formula": "Hf₂₆C₄H₁₂N₂O₂₆F₅₀", "other_starts_relaxed_by_dft_lie_higher_by_eV": [0.33, 0.47, 0.75, 0.76, 0.9, 1.25, 1.35], "bonded_neighbours_Å": {"Hf57": "F46 1.91, F13 2.01, F25 2.12, O87 2.12, N112 2.24, N103 2.27"}, "bonds_that_tie_it_to_the_surface_Å": {"Hf57": [2.01, 2.12, 2.12]}, "ligands'_bonds_to_metal_atoms_Å": ["NMe₂: N103–Hf51 2.21, N103–Hf57 2.27", "NMe₂: N112–Hf57 2.24, N112–Hf64 2.30"], "rise_from_its_starting_place_Å": -0.06, "bader_charges_e": {"Hf57": 2.71, "N103": -1.29, "N112": -1.28, "sum over the ligands": -1.03}, "gap_eV": {"r²SCAN+rVV10": 4.07, "HSE06-D3(BJ)": 5.23}, "band_edges_from_the_vacuum_eV": {"r²SCAN+rVV10": {"highest_filled": -6.93, "lowest_empty": -2.85}, "HSE06-D3(BJ)": {"highest_filled": -7.61, "lowest_empty": -2.38}}, "dipole_e_Å": 0.37, "positions_Å": "F13 4.37 -0.48 15.31; F25 8.12 -1.81 14.81; F46 7.10 -1.06 17.27; Hf51 3.61 -2.56 14.78; Hf57 6.30 -1.00 15.54; Hf64 6.40 2.08 13.36; O87 5.76 -2.30 13.95; N103 5.03 -2.63 16.48; C104 4.47 -2.26 17.79; C105 5.84 -3.85 16.65; H106 3.95 -1.30 17.73; H107 5.28 -2.16 18.53; H108 3.77 -3.01 18.15; H109 6.19 -4.24 15.68; H110 6.71 -3.67 17.29; H111 5.25 -4.66 17.09; N112 6.86 1.16 15.41; C113 8.32 1.19 15.73; C114 6.18 1.82 16.58; H115 8.53 0.62 16.64; H116 8.65 2.22 15.91; H117 8.90 0.78 14.91; H118 6.35 2.90 16.57; H119 6.59 1.41 17.51; H120 5.11 1.64 16.55"}, {"state": "HNMe₂", "formula": "C₂H₇N", "bonded_neighbours_Å": {"H1": "N2 1.01"}, "bader_charges_e": {"H1": 0.34, "N2": -1.03}}, {"state": "HF", "formula": "HF", "bonded_neighbours_Å": {"H1": "F2 0.92"}, "bader_charges_e": {"H1": 0.72, "F2": -0.72}}, {"state": "the surface without its Hf atom and 4 F", "formula": "Hf₂₅O₂₆F₄₈", "other_starts_relaxed_by_dft_lie_higher_by_eV": [0.02, 0.18, 0.25, 0.31], "bonded_neighbours_Å": {"O84": "Hf52 2.00, Hf49 2.10, Hf50 2.25", "F23": "Hf49 1.91", "Hf52": "F45 1.90, F11 2.25, O84 2.00, O91 2.01, O81 2.18, O86 2.30", "F26": "Hf61 1.88", "Hf49": "F23 1.91, F5 2.12, O99 2.01, O85 2.07, O84 2.10, O98 2.19", "Hf61": "F26 1.88, F47 2.04, F34 2.06, F6 2.07, F33 2.09, F9 2.13, F17 2.20", "F44": "Hf70 1.89", "Hf54": "O81 2.01, O96 2.01, O99 2.02, O94 2.08, F24 2.04, F36 2.16"}, "gap_eV": {"r²SCAN+rVV10": 5.14, "HSE06-D3(BJ)": 6.32}, "dipole_e_Å": -0.27, "positions_Å": "F23 4.69 -2.60 16.43; F26 7.35 1.70 15.04; F44 -0.54 -2.48 16.90; Hf49 3.75 -2.59 14.77; Hf52 7.45 -3.10 13.52; Hf54 4.78 -5.40 12.50; Hf61 6.44 1.83 13.40; O84 5.61 -2.37 13.82"}, {"state": "HfF₂(NMe₂)₂", "formula": "HfC₄H₁₂N₂F₂", "bonded_neighbours_Å": {"Hf1": "F2 1.91, F3 1.92, N4 2.00, N13 2.01"}, "bader_charges_e": {"Hf1": 2.56, "F2": -0.73, "F3": -0.73, "N4": -1.28, "N13": -1.28}, "homo_lumo_gap_eV": {"r²SCAN+rVV10": 4.89, "HSE06-D3(BJ)": 5.42}, "positions_Å": "Hf1 9.34 9.33 9.29; F2 8.39 10.34 10.62; F3 10.22 10.46 8.01; N4 8.12 8.03 8.38; C5 8.61 7.43 7.15; C6 6.78 7.60 8.72; H7 7.97 7.67 6.29; H8 8.66 6.34 7.23; H9 9.62 7.79 6.92; H10 6.06 7.84 7.93; H11 6.45 8.08 9.64; H12 6.74 6.51 8.88; N13 10.76 8.22 10.18; C14 11.80 9.01 10.81; C15 10.96 6.80 10.31; H16 11.62 10.08 10.68; H17 12.79 8.80 10.36; H18 11.87 8.81 11.88; H19 10.99 6.50 11.37; H20 11.92 6.49 9.86; H21 10.16 6.25 9.82"}, {"state": "HfF₄", "formula": "HfF₄", "bonded_neighbours_Å": {"Hf1": "F5 1.89, F2 1.89, F4 1.89, F3 1.89"}, "bader_charges_e": {"Hf1": 2.78, "F5": -0.69}}, {"state": "Ga(NMe₂)₃", "formula": "GaC₆H₁₈N₃", "bonded_neighbours_Å": {"Ga1": "N11 1.81, N20 1.81, N2 1.81"}, "bader_charges_e": {"Ga1": 1.65, "N20": -1.27}}, {"state": "GaF(NMe₂)₂", "formula": "GaC₄H₁₂N₂F", "bonded_neighbours_Å": {"Ga1": "F2 1.76, N3 1.79, N12 1.79"}, "bader_charges_e": {"Ga1": 1.75, "F2": -0.75, "N12": -1.28}}]}, "run_times": ["r²SCAN+rVV10 relaxation in our DFT code, with the learned potential PET-MAD choosing the steps, 27 runs (99 to 120 atoms): 48 to 529 s each on 16 vCPUs (AMD EPYC, AMD EPYC 9755, Intel Xeon, Intel Xeon 6975P-C).", "r²SCAN+rVV10 single point in our DFT code, with a search for lower electronic states, 27 runs (99 to 120 atoms): 113 to 629 s each on 16 vCPUs (AMD EPYC, AMD EPYC 9755, Intel Xeon, Intel Xeon 6975P-C, Intel Xeon Platinum 8488C).", "search for low forms with the learned potential PET-MAD and D3(BJ), 7 runs (99 to 120 atoms): 1,331 to 5,327 s each on 16 vCPUs (AMD EPYC).", "search for low forms with the learned potential PET-MAD and D3(BJ) (104 atoms): 1,740 s on 32 vCPUs (AMD EPYC).", "rev-vdW-DF2 single point in our DFT code, with a search for lower electronic states, 5 runs (99 to 120 atoms): 53 to 161 s each on 16 vCPUs (AMD EPYC, AMD EPYC 9755).", "RPBE single point in our DFT code, with a search for lower electronic states, 5 runs (99 to 120 atoms): 50 to 140 s each on 16 vCPUs (AMD EPYC, AMD EPYC 9755, Intel Xeon).", "HSE06-D3(BJ) single point in our DFT code, with a search for lower electronic states, 3 runs (104 to 120 atoms): 24 to 30 s each on one H100.", "ωB97M-V single point in our DFT code, with a search for lower electronic states, 3 runs (104 to 120 atoms): 55 to 75 s each on one H100.", "search for a molecule's low forms with the learned potential OrbMol-v2, 6 runs (2 to 28 atoms): 16 to 105 s each on 8 vCPUs (AMD EPYC, Intel Xeon).", "r²SCAN+rVV10 relaxation of a molecule in our DFT code, with the learned potential OrbMol-v2 choosing the steps, 6 runs (2 to 28 atoms): 12 to 103 s each on 16 vCPUs (AMD EPYC).", "r²SCAN+rVV10 single point of a molecule in our DFT code, with a search for lower electronic states, 3 runs (2 to 10 atoms): 32 to 57 s each on 8 vCPUs (AMD EPYC).", "rev-vdW-DF2 single point of a molecule in our DFT code, with a search for lower electronic states, 3 runs (2 to 10 atoms): 18 to 26 s each on 8 vCPUs (AMD EPYC).", "RPBE single point of a molecule in our DFT code, with a search for lower electronic states, 3 runs (2 to 10 atoms): 9 to 13 s each on 8 vCPUs (AMD EPYC).", "HSE06-D3(BJ) single point of a molecule in our DFT code, with a search for lower electronic states, 2 runs (2 to 10 atoms): 19 to 29 s each on 8 vCPUs (AMD EPYC).", "ωB97M-V single point of a molecule in our DFT code, with a search for lower electronic states, 2 runs (2 to 10 atoms): 66 to 83 s each on 8 vCPUs (AMD EPYC).", "HSE06-D3(BJ) single point in our DFT code, with a search for lower electronic states, 2 runs (99 atoms): 599 to 848 s each on 16 vCPUs (AMD EPYC, Intel Xeon).", "ωB97M-V single point in our DFT code, with a search for lower electronic states, 2 runs (99 atoms): 1,665 to 1,842 s each on 16 vCPUs (AMD EPYC).", "r²SCAN+rVV10 single point of a molecule in our DFT code, with a search for lower electronic states, 3 runs (20 to 28 atoms): 36 to 92 s each on 16 vCPUs (AMD EPYC).", "rev-vdW-DF2 single point of a molecule in our DFT code, with a search for lower electronic states, 3 runs (20 to 28 atoms): 24 to 84 s each on 16 vCPUs (AMD EPYC, Intel Xeon).", "RPBE single point of a molecule in our DFT code, with a search for lower electronic states, 3 runs (20 to 28 atoms): 15 to 26 s each on 16 vCPUs (AMD EPYC, Intel Xeon).", "HSE06-D3(BJ) single point of a molecule in our DFT code, with a search for lower electronic states, 4 runs (5 to 28 atoms): 11 to 22 s each on one H200.", "ωB97M-V single point of a molecule in our DFT code, with a search for lower electronic states, 3 runs (20 to 28 atoms): 17 to 38 s each on one H200.", "ωB97M-V single point of a molecule in our DFT code, with a search for lower electronic states (5 atoms): 17 s on one H100."]}